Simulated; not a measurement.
{"material": "amorphous Hf₈₃W₁₇ oxide", "nominal_atomic_percent": {"Hf": 26.18, "O": 68.45, "W": 5.36}, "how_its_cells_were_made": "The learned potential PET-MAD-S 1.6 cooled 6 melts of about 99 atoms (starting temperature 4300 to 4500 K) at 95 to 99 K/ps, with its pressure corrected to DFT's, to 45% of their starting temperature, and then to 300 K in a few ps. VASP, in r²SCAN+rVV10 without spin, then relaxed each glass's atoms and volume at 0 K. Springs kept the hot anions from pairing. So fast a quench leaves more disorder than a real glass has, and the composition may really crystallise or unmix.", "cell": "Number 2 of 6. One cell's values scatter about the glass's.", "atoms_in_the_cell": {"Hf": 26, "O": 70, "W": 6}, "structure": {"method": "A learned potential's quench, last relaxed in r²SCAN+rVV10 by our DFT code.", "cubic_cell_side_angstrom": 11.307, "positions_angstrom": {"Hf": [[8.77, 8.6, 10.96], [10.35, 1.34, 11.2], [6.28, 4.11, 6.14], [3.73, 3.29, 0.42], [3.8, 0.39, 9.49], [9.38, 6.5, 2.07], [7.04, 2.72, 9.75], [6.62, 10.99, 8.5], [5.07, 7.97, 9.82], [1.6, 8.25, 7.05], [7.45, 5.98, 8.75], [0.59, 10.07, 10.23], [1.48, 7.23, 3.65], [0.26, 0.7, 7.56], [10.86, 10.11, 1.87], [8.61, 1.52, 6.44], [9.73, 9.12, 7.93], [11.12, 10.06, 5.06], [2.88, 8.62, 0.78], [6.36, 8.37, 1.91], [9.73, 4.64, 10.63], [0.46, 4.21, 1.68], [2.4, 0.7, 1.76], [4.38, 4.38, 8.84], [9.22, 6.66, 5.95], [2.89, 2.57, 6.73]], "O": [[9.44, 6.58, 11.05], [4.22, 1.86, 2.6], [9.75, 4.61, 1.41], [7.43, 6.8, 1.79], [4.35, 4.02, 6.74], [0.46, 8.88, 3.49], [2.32, 0.6, 7.72], [5.81, 1.0, 9.88], [10.07, 1.1, 1.9], [9.85, 10.92, 6.76], [9.22, 4.57, 8.48], [0.3, 5.92, 2.76], [3.32, 1.38, 11.25], [8.99, 1.58, 4.4], [3.32, 10.31, 1.74], [10.11, 2.09, 7.82], [1.81, 10.04, 5.68], [8.19, 9.87, 9.03], [2.08, 2.93, 1.79], [0.84, 0.21, 0.59], [2.65, 5.34, 8.26], [0.01, 0.64, 9.54], [4.0, 4.62, 2.04], [11.19, 3.08, 3.4], [0.5, 9.92, 8.05], [0.93, 5.64, 0.12], [10.91, 5.53, 6.48], [8.79, 2.45, 10.68], [10.41, 8.73, 9.74], [8.92, 7.25, 7.98], [0.07, 0.91, 5.38], [0.2, 4.74, 9.16], [0.9, 8.95, 0.66], [7.47, 5.73, 6.47], [3.68, 2.45, 8.63], [4.78, 10.06, 5.25], [2.91, 7.49, 2.39], [3.32, 9.19, 7.48], [6.48, 8.77, 3.9], [3.03, 7.26, 10.34], [11.23, 3.13, 0.02], [5.17, 9.91, 9.51], [2.61, 10.17, 10.2], [7.19, 10.97, 6.32], [6.05, 8.54, 7.03], [3.33, 1.07, 5.45], [9.89, 10.61, 3.66], [7.69, 4.73, 10.33], [6.44, 3.97, 8.22], [4.92, 8.15, 0.51], [0.97, 2.99, 7.11], [0.99, 7.31, 8.73], [5.34, 3.53, 10.61], [6.91, 2.36, 5.94], [9.21, 6.54, 4.04], [5.48, 3.97, 4.22], [7.69, 1.4, 8.29], [7.06, 7.61, 10.01], [9.39, 3.55, 6.05], [2.07, 7.13, 5.51], [10.88, 8.33, 6.21], [4.77, 0.11, 7.54], [9.92, 10.52, 0.06], [2.95, 4.5, 10.46], [5.34, 6.22, 8.77], [0.91, 0.28, 3.13], [8.42, 8.64, 5.8], [7.39, 9.52, 0.84], [2.71, 3.57, 4.65], [9.74, 8.42, 1.58]], "W": [[3.98, 3.45, 3.41], [1.65, 5.9, 9.72], [3.52, 10.71, 6.31], [10.6, 1.42, 3.65], [10.59, 3.98, 7.36], [6.74, 9.33, 5.64]]}}, "density": {"method": "The volume that VASP's r²SCAN+rVV10 gave after the learned potential's quench.", "known_error": "It was 4% from the measured density (root mean square) in 45 oxide glasses and dense films.", "g_per_cm3": 7.88}, "thermal_conductivity": {"method": "Calculated by the harmonic theory of Allen and Feldman, in r²SCAN+rVV10 without spin, by our plane-wave PAW DFT code. That relaxed the cell's atoms again at its volume, to 0.003 eV/Å, and found its force constants by perturbation theory, at 500 eV and Γ. They were interpolated to 4×4×4 wavevectors, with the long-ranged forces of the Born charges. A mode's diffusivity sums its couplings to the others by the heat flux, and we gave that sum's delta function a Gaussian's standard deviation of 1.1 meV, which is four spacings of the lower half of the modes. The modes have Bose–Einstein statistics, and the structure is frozen at every temperature. Anharmonicity, the long free paths of sound waves, any electrons' heat and a film's interfaces are left out.", "known_error": "It usually reads low, and it failed its check on films. For about 55 bulk oxide glasses at room temperature, it gave a median 0.8 of the measured value, and 0.65 to 1.1 for eight in ten. About a quarter of those were measured as diffusivities, which we multiplied by our own heat capacities. For 19 oxide and nitride films the median was 0.8 too, but that range was 0.5 to 1.6, and it predicted the changes between one laboratory's films no better than assuming none. In–Zn and In–Ga–Zn oxides read 0.45 to 0.75, and no oxide of Hf or Zr could be checked. Other temperatures are nearly unchecked, and the cold values can be much lower still, as Si₃N₄'s was at 100 K.", "at_300_k_w_per_m_k": 0.63, "along_x_y_and_z_at_300_k_w_per_m_k": [0.647, 0.603, 0.64], "by_temperature_w_per_m_k": {"100 K": 0.322, "150 K": 0.432, "200 K": 0.517, "250 K": 0.582, "300 K": 0.63, "400 K": 0.694, "500 K": 0.731, "600 K": 0.753}}, "dielectric_response": {"method": "Perturbation theory in r²SCAN+rVV10 by our DFT code, on a shifted 2×2×2 mesh, with the ions' part from the harmonic modes at Γ. One soft mode can dominate that part in a cell.", "known_error": "These weren't themselves checked against measurements. In 356 oxide cells both constants were a median 2% above those of a method in VASP, whose static constant erred by about 25% against measured oxides. That one was 1.6 to 1.8 times too high for five of nine films with much La or Zr, and only 0.4 to 0.6 of the four highest measured constants, those of Nb₂O₅, SrTa₂O₆, LaLuO₃ and a bismuth borate.", "electronic_dielectric_constant": 3.98, "static_dielectric_constant": 19.7, "mean_born_charges_e": {"Hf": 4.94, "O": -2.35, "W": 5.96}}, "run_times": ["r²SCAN+rVV10 relaxation, perturbation theory with a field and Allen–Feldman sums in our DFT code (102 atoms): 942 s on 16 vCPUs (AMD EPYC)."]}